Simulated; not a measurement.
{"film": "amorphous ZrSiO₄", "guest": "Bi", "method": "Plane-wave PAW DFT in our DFT code, at Γ, in fixed periodic cells with one added atom of the guest. Many starts were proposed by a learned potential, and r²SCAN found every structure here, with a cutoff of 330 eV, coarse grids and a held total spin. Energies are single points at those structures, with a free spin and the program's search for lower electronic states, in r²SCAN, r²SCAN+rVV10 and PBEsol at 570 eV, and in HSE06 and DD-PBE0 at 510 eV. (The cutoffs are smooth, and the program's warnings quote their upper ends, 10% higher.) Another method may prefer another site, spin or path than r²SCAN's. DD-PBE0 is PBE0 with 1/ε∞ of exact exchange, here 0.3. A full shell with a wide gap was tested for a magnetic state only in r²SCAN. There is no spin–orbit coupling, and no thermal or zero-point term. A cell's highest filled and lowest empty Kohn–Sham levels are given where they lie at the guest, shifted for its images, which can put them outside the gap.", "cells": "The film is modelled by 6 periodic cells, with no surface, which were chosen from 8 for a low energy, a wide gap and few dangling bonds. First the learned potential PET-MAD-S 1.6 quenched them from the melt at a median rate of about 70 K/ps, with springs to keep hot anions from pairing. r²SCAN, in an earlier build of our DFT code, then aged each by keeping whichever of over 100 local disturbances lowered it, and r²SCAN+rVV10 relaxed it to zero stress. This record uses 2 of them.", "check_against_measurements": "We found no measured energy of solution or charge level to check these against. Ten ions' bonds in silica, two silicate glasses and As₂Se₃ were a mean of 3.7% from those in X-ray absorption, and mostly too long, which missed our mark of 3%. The measured ions have compensating charges nearby, which these lack, and six are in a glass of another composition.", "known_errors": "Cells scatter by a median 0.14 eV, and in 10 trials another seed's first search moved the stablest energy by a mean of 0.15 eV (each about 6% of a typical one), and at worst by 0.65 eV. In cells four times as large, 9 energies at charge +1 moved by a mean of 0.02 eV (about 1%), 16 at +2 by 0.10 eV (2%), and 10 at higher charges by 0.25 eV (5%), and at worst by 0.53 eV. About a tenth of charged sites have a potential that is centred away from the guest, and can be further off. VASP's r²SCAN, at the same structures, differed from 21 energies of solution by a mean of 0.04 eV (1.5%). A search twice as hard found a site over 0.1 eV lower for 16 of 81 charges, and ended that much higher for 3. Real films have rarer and deeper sites, and other defects, than a few small cells do, and their density may differ.", "film_alone": {"atoms_in_a_cell": {"O": 72, "Si": 18, "Zr": 18}, "density_g_per_cm3": 3.84, "r²SCAN_permittivity_at_Γ_as_a_median_of_three_cells": {"static": 10.43, "optical": 3.29}, "gap_at_Γ_eV": {"r²SCAN": 4.34, "r²SCAN+rVV10": 4.32, "PBEsol": 3.81, "HSE06": 5.51, "DD-PBE0": 6.78}}, "definitions": "An energy of solution is that of moving one atom from its own crystal (rhombohedral Bi, relaxed in each semilocal method on a dense mesh), or from the vacuum, to the lowest site found in a cell. Any electrons go to or from the middle of that method's gap. A real contact sets another Fermi level, and each eV higher adds the charge × 1 eV, so a negative energy needn't mean that the metal dissolves. A charge is the whole cell's, and needn't be the guest's oxidation state. Its images are corrected by Kumagai and Oba's scheme. Charges from −1 to +5 were tried. A learned potential relaxed over 100 starts in a cell, in its voids and its bonds, and at each charge r²SCAN relaxed the lowest few and some others. In cell 1 r²SCAN also started from low sites found there for Fe, W and Sn. In cell 2 r²SCAN also started from low sites found there for Ca, Pb and Sc. The guest replaces no atom, so a slow reaction with the film could end lower. A charge has values only if r²SCAN leaves no loose electron, hole or spin in the film in at least half of the cells, though the film's own bonds may take up or give a pair of electrons. A level under 0 or over the gap lies in a band. Two of the film's atoms count as bonded up to 0.33 Å over their covalent radii's sum, unless both are Si, Ge, B or P and they share two or more N, O or C neighbours. A bond is listed as broken or made only if their distance also changes by over 0.5 Å, and a metal's contacts with metals, Si or Ge aren't listed.", "stablest_charge_at_mid-gap": {"r²SCAN": "+3", "r²SCAN+rVV10": "+3", "PBEsol": "+3", "HSE06": "+3", "DD-PBE0": "+3"}, "its_mean_energy_of_solution_eV": {"from_its_crystal": {"r²SCAN": 0.06, "r²SCAN+rVV10": -0.21, "PBEsol": 0.04}, "from_the_free_atom": {"r²SCAN": -2.23, "r²SCAN+rVV10": -2.75, "PBEsol": -2.86, "HSE06": -2.52, "DD-PBE0": -2.65}}, "references'_moments_μB": {"the_free_atom": 3.0}, "mean_charge_levels_over_the_valence_edge_eV": {"r²SCAN": {"+3/+2": 2.39, "+2/+1": 2.61, "+1/0": 3.54, "0/−1": 3.79}, "r²SCAN+rVV10": {"+3/+2": 2.38, "+2/+1": 2.59, "+1/0": 3.54, "0/−1": 3.76}, "PBEsol": {"+3/+1": 2.25, "+1/−1": 3.3}, "HSE06": {"+3/+2": 3.18, "+2/+1": 3.39, "+1/0": 4.37, "0/−1": 4.5}, "DD-PBE0": {"+3/+2": 3.84, "+2/+1": 4.09, "+1/0": 5.09, "0/−1": 5.18}}, "methods_agree_on": {"the_stablest_charge": true, "the_sign_from_its_crystal": false, "the_sign_from_the_free_atom": true}, "by_charge": {"−1": {"mean_from_its_crystal_eV": {"r²SCAN": 3.71, "r²SCAN+rVV10": 3.42, "PBEsol": 3.51}, "mean_from_the_free_atom_eV": {"r²SCAN": 1.43, "r²SCAN+rVV10": 0.87, "PBEsol": 0.61, "HSE06": 1.9, "DD-PBE0": 1.98}, "r²SCAN_lowest_sites": {"cell 1": {"from_its_crystal_eV": 3.82, "charge_correction_in_that_eV": 0.12, "film's_bonds_changed": "none", "neighbours_Å": "O 2.24, O 2.66, Zr 3.22", "guest's_Bader_charge_e": 0.03, "cell's_moment_μB": 0, "highest_filled_level": {"over_the_film's_valence_edge_eV": 3.17, "share_on_the_guest": 0.43}, "atoms_within_3.6_Å_of_the_guest_xyz": "O -0.24 0.88 2.04; O -0.80 -2.26 -1.15; O 1.90 -0.44 2.17; O -0.82 1.06 -2.65; Zr -1.03 -2.81 0.81; Zr 0.15 2.74 1.47; Zr -1.78 -0.21 2.61; O -0.28 -1.91 2.54; Zr -1.46 2.55 -1.33; O -2.92 0.97 -1.13; O 3.32 -0.30 -1.32"}, "cell 2": {"from_its_crystal_eV": 3.6, "charge_correction_in_that_eV": 0.17, "film's_bonds_changed": {"broken": {"Zr–O": 2}}, "neighbours_Å": "O 2.26, Zr 3.10, Zr 3.18", "guest's_Bader_charge_e": -0.23, "cell's_moment_μB": 0, "highest_filled_level": {"over_the_film's_valence_edge_eV": 2.74, "share_on_the_guest": 0.56}, "atoms_within_3.6_Å_of_the_guest_xyz": "O -0.85 0.24 -2.09; O 2.65 -1.27 0.27; Zr -2.15 1.69 -1.34; Zr 1.33 -2.59 -1.05; Zr 3.01 0.69 -0.76; O 2.01 0.04 2.66; Si 2.48 -1.31 1.87; Si -0.64 -0.96 -3.18; O 0.65 -1.83 -2.77; O 1.25 -2.29 2.20; O -0.23 2.95 -1.97; O -3.47 0.48 -0.58"}}}, "0": {"mean_from_its_crystal_eV": {"r²SCAN": 2.09, "r²SCAN+rVV10": 1.82, "PBEsol": 2.26}, "mean_from_the_free_atom_eV": {"r²SCAN": -0.19, "r²SCAN+rVV10": -0.72, "PBEsol": -0.64, "HSE06": 0.16, "DD-PBE0": 0.19}, "r²SCAN_lowest_sites": {"cell 1": {"from_its_crystal_eV": 1.87, "film's_bonds_changed": {"broken": {"Zr–O": 13, "Si–O": 2}, "made": {"Zr–O": 13, "Si–O": 2}}, "neighbours_Å": "O 2.10, O 2.26, O 2.67", "guest's_Bader_charge_e": 1.05, "cell's_moment_μB": 1.0, "atoms_within_3.6_Å_of_the_guest_xyz": "O -1.00 0.42 1.80; O 1.95 -0.51 1.01; O -2.28 0.94 -1.01; O -0.66 0.70 -3.02; O -0.49 2.80 -1.40; Si -1.49 1.82 -2.17; Zr 3.08 1.08 0.25; O 0.32 -3.27 -0.59; Si 2.16 -1.71 2.08; O 1.98 2.23 1.78; Zr 0.90 3.42 -0.05; O 3.32 -0.18 -1.25; O 0.89 -1.61 3.06"}, "cell 2": {"from_its_crystal_eV": 2.31, "film's_bonds_changed": {"broken": {"Zr–O": 1}}, "neighbours_Å": "O 2.32", "guest's_Bader_charge_e": 0.29, "cell's_moment_μB": 1.0, "guest's_Hirshfeld_moment_μB": 0.77, "highest_filled_level": {"over_the_film's_valence_edge_eV": 2.6, "share_on_the_guest": 0.57}, "lowest_empty_level": {"over_the_film's_valence_edge_eV": 4.05, "share_on_the_guest": 0.58}, "atoms_within_3.6_Å_of_the_guest_xyz": "O -1.00 1.56 -1.40; Zr -1.34 -0.12 -2.74; O 2.40 -1.62 1.09; O 0.20 -2.30 2.29; Si 0.11 2.42 -2.23; O 1.51 2.52 -1.52; O -2.18 1.09 2.43; Si 1.69 -1.79 2.56"}}}, "+1": {"mean_from_its_crystal_eV": {"r²SCAN": 0.72, "r²SCAN+rVV10": 0.44, "PBEsol": 0.72}, "mean_from_the_free_atom_eV": {"r²SCAN": -1.56, "r²SCAN+rVV10": -2.1, "PBEsol": -2.18, "HSE06": -1.46, "DD-PBE0": -1.51}, "r²SCAN_lowest_sites": {"cell 1": {"from_its_crystal_eV": 0.18, "charge_correction_in_that_eV": 0.06, "film's_bonds_changed": {"broken": {"Zr–O": 14, "Si–O": 2}, "made": {"Zr–O": 13, "Si–O": 2}}, "neighbours_Å": "O 2.10, O 2.26, O 2.69", "guest's_Bader_charge_e": 1.07, "cell's_moment_μB": 0, "highest_filled_level": {"over_the_film's_valence_edge_eV": 2.23, "share_on_the_guest": 0.41}, "atoms_within_3.6_Å_of_the_guest_xyz": "O -1.03 0.33 1.80; O 1.94 -0.52 1.04; O -2.31 0.92 -1.02; O -0.52 2.78 -1.39; O -0.66 0.69 -3.01; Si -1.51 1.80 -2.18; Zr 3.07 1.07 0.28; O 0.29 -3.27 -0.60; Si 2.14 -1.73 2.09; O 3.28 -0.17 -1.24; Zr 0.87 3.41 -0.06; O 2.05 2.26 1.85"}, "cell 2": {"from_its_crystal_eV": 1.25, "charge_correction_in_that_eV": 0.16, "film's_bonds_changed": {"broken": {"Zr–O": 2}, "made": {"Zr–O": 2}}, "neighbours_Å": "O 2.17, O 2.31, O 2.64", "guest's_Bader_charge_e": 1.0, "cell's_moment_μB": 0, "highest_filled_level": {"over_the_film's_valence_edge_eV": 2.19, "share_on_the_guest": 0.5}, "atoms_within_3.6_Å_of_the_guest_xyz": "O 1.52 0.21 1.54; O -0.83 1.84 1.12; O 0.85 -1.58 -1.93; O -1.86 1.17 -1.90; Zr 0.08 -0.09 3.07; Si -0.15 3.22 0.62; Si 1.90 -0.55 -2.66; O 2.84 1.92 -0.48; O 1.16 0.77 -3.23; O -0.23 3.39 -0.95; O 0.28 -2.12 2.82"}}}, "+2": {"mean_from_its_crystal_eV": {"r²SCAN": 0.28, "r²SCAN+rVV10": 0.01, "PBEsol": 0.42}, "mean_from_the_free_atom_eV": {"r²SCAN": -2.0, "r²SCAN+rVV10": -2.53, "PBEsol": -2.48, "HSE06": -2.1, "DD-PBE0": -2.21}, "r²SCAN_lowest_sites": {"cell 1": {"from_its_crystal_eV": -0.3, "charge_correction_in_that_eV": 0.24, "film's_bonds_changed": {"broken": {"Zr–O": 15, "Si–O": 2}, "made": {"Zr–O": 15, "Si–O": 2}}, "neighbours_Å": "O 2.06, O 2.22, O 2.55", "guest's_Bader_charge_e": 1.51, "cell's_moment_μB": 1.0, "guest's_Hirshfeld_moment_μB": 0.57, "highest_filled_level": {"over_the_film's_valence_edge_eV": 2.18, "share_on_the_guest": 0.5}, "lowest_empty_level": {"over_the_film's_valence_edge_eV": 3.47, "share_on_the_guest": 0.4}, "atoms_within_3.6_Å_of_the_guest_xyz": "O -0.88 0.17 1.86; O 1.99 -0.42 0.89; O -2.02 1.29 -0.87; O -0.40 0.98 -2.87; O 0.55 -2.99 -0.46; Si -1.15 2.14 -2.00; O -0.03 2.96 -1.17; O -2.05 -2.48 -0.11; O 1.97 -1.03 -2.45; O -1.13 -1.99 -2.42; Si -0.92 -3.01 -1.14; Si 2.42 -1.43 2.10"}, "cell 2": {"from_its_crystal_eV": 0.85, "charge_correction_in_that_eV": 0.6, "film's_bonds_changed": {"made": {"Zr–O": 1}}, "neighbours_Å": "O 2.28, O 2.43, O 2.44, O 2.55", "guest's_Bader_charge_e": 1.47, "cell's_moment_μB": 1.0, "guest's_Hirshfeld_moment_μB": 0.69, "highest_filled_level": {"over_the_film's_valence_edge_eV": 1.49, "share_on_the_guest": 0.6}, "lowest_empty_level": {"over_the_film's_valence_edge_eV": 2.98, "share_on_the_guest": 0.52}, "atoms_within_3.6_Å_of_the_guest_xyz": "O 1.35 0.07 1.84; O -0.89 1.56 1.65; O 0.81 -1.61 -1.65; O -1.82 0.93 -1.52; O -0.40 3.05 -0.47; O -0.43 -1.90 2.46; Si -0.26 2.97 1.11; Si 1.91 -0.67 -2.46; O 2.76 1.74 -0.13; O 1.15 0.63 -2.99; Zr -0.10 -0.15 3.37"}}}, "+3": {"mean_from_its_crystal_eV": {"r²SCAN": 0.06, "r²SCAN+rVV10": -0.21, "PBEsol": 0.04}, "mean_from_the_free_atom_eV": {"r²SCAN": -2.23, "r²SCAN+rVV10": -2.75, "PBEsol": -2.86, "HSE06": -2.52, "DD-PBE0": -2.65}, "r²SCAN_lowest_sites": {"cell 1": {"from_its_crystal_eV": -0.76, "charge_correction_in_that_eV": 0.83, "film's_bonds_changed": {"broken": {"Zr–O": 15, "Si–O": 2}, "made": {"Zr–O": 15, "Si–O": 2}}, "neighbours_Å": "O 2.04, O 2.20, O 2.56, O 2.57, O 2.71", "guest's_Bader_charge_e": 2.09, "cell's_moment_μB": 0, "lowest_empty_level": {"over_the_film's_valence_edge_eV": 3.26, "share_on_the_guest": 0.45}, "atoms_within_3.6_Å_of_the_guest_xyz": "O -0.81 0.39 1.83; O 2.00 0.09 0.92; O 0.59 -2.46 -0.39; O -1.88 1.57 -0.77; O -1.89 -1.94 -0.07; O -0.21 1.24 -2.72; Si -0.85 -2.65 -1.12; O -1.06 -1.64 -2.39; O 0.24 3.03 -0.88; Si -0.93 2.41 -1.84; O 2.11 -0.66 -2.38; Si 2.49 -0.96 2.12"}, "cell 2": {"from_its_crystal_eV": 0.87, "charge_correction_in_that_eV": 1.41, "film's_bonds_changed": {"broken": {"Zr–O": 4}, "made": {"Zr–O": 4}}, "neighbours_Å": "O 2.18, O 2.33, O 2.37, O 2.53, O 2.54, O 2.67", "guest's_Bader_charge_e": 2.1, "cell's_moment_μB": 0, "lowest_empty_level": {"over_the_film's_valence_edge_eV": 3.1, "share_on_the_guest": 0.32}, "atoms_within_3.6_Å_of_the_guest_xyz": "O -1.82 -1.15 -0.35; O -1.23 1.25 -1.54; O 1.21 -1.18 -1.65; O -0.18 2.01 1.52; O 0.06 -1.37 2.13; O 2.02 0.29 1.72; Si 2.30 -0.22 -2.46; Zr -2.47 -0.25 -2.29; Zr 0.69 0.28 3.34; O 0.37 3.42 -0.61; O 1.38 0.89 -3.19; Si 0.41 3.44 0.98"}}}}, "charges_with_no_value": {"+4": "In r²SCAN a hole lies in the film, or in a new bond between its anions, in most or all of the cells.", "+5": "In r²SCAN a hole lies in the film, or in a new bond between its anions, in most or all of the cells."}, "doubts": ["Some of these results are doubtful; see the notes after them."], "notes_on_the_results": {"doubts": ["At charge 0 in cell 1, in r²SCAN, r²SCAN+rVV10, PBEsol, HSE06 and DD-PBE0, an electron lies in the film, away from the guest."]}, "run_times": ["the guest's starting places, by geometry alone, 2 runs: 6 to 7 s each on 4 vCPUs (AMD EPYC 9755).", "relaxations with a learned potential, and not DFT, 28 runs (109 atoms): 5 to 19 s each on one shared H100.", "relaxations at each charge, in r²SCAN at the searches' cutoff, in our DFT code, 2 runs (109 atoms): 194 to 215 s each on one H100.", "relaxations at each charge, in r²SCAN at the searches' cutoff, in our DFT code, 11 runs (109 atoms): 189 to 3,071 s each on 4 vCPUs (AMD EPYC 9755).", "relaxations of the film with the guest taken out, in r²SCAN at the searches' cutoff, in our DFT code, 6 runs (108 atoms): 165 to 709 s each on 4 vCPUs (AMD EPYC 9755).", "single points in r²SCAN, with the search for lower states, in our DFT code, 5 runs (108 atoms): 69 to 296 s each on 8 vCPUs (AMD EPYC 9755).", "single points in r²SCAN, then r²SCAN+rVV10, then PBEsol, with the search for lower states, in our DFT code, 12 runs (108 to 109 atoms): 109 to 551 s each on 8 vCPUs (AMD EPYC, AMD EPYC 9755).", "single points in HSE06, then DD-PBE0, with the search for lower states, in our DFT code, 2 runs (108 atoms): 16 to 18 s each on one H200.", "single points in HSE06, then DD-PBE0, with the search for lower states, in our DFT code, 10 runs (109 atoms): 15 to 50 s each on one H100.", "the free atom in r²SCAN, in our DFT code (1 atoms): 50 s on 8 vCPUs (AMD EPYC).", "the free atom in r²SCAN+rVV10, in our DFT code (1 atoms): 84 s on 8 vCPUs (AMD EPYC).", "the free atom in PBEsol, in our DFT code (1 atoms): 26 s on 8 vCPUs (AMD EPYC).", "the free atom in HSE06, in our DFT code (1 atoms): 40 s on 8 vCPUs (AMD EPYC).", "the free atom in DD-PBE0, in our DFT code (1 atoms): 35 s on 8 vCPUs (AMD EPYC).", "the guest's own crystal, relaxed in r²SCAN, in our DFT code (2 atoms): 26 s on 8 vCPUs (AMD EPYC).", "the guest's own crystal, relaxed in r²SCAN+rVV10, in our DFT code (2 atoms): 35 s on 8 vCPUs (AMD EPYC).", "the guest's own crystal, relaxed in PBEsol, in our DFT code (2 atoms): 16 s on 8 vCPUs (AMD EPYC)."]}